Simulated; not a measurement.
{"property": "XPS core-level shifts at a defect", "host": "silicon", "formula": "Si", "space_group": "Fd-3m", "defect": "Ir on a site of Si", "symbol": "Ir_Si(+1)", "charge": 1, "series": ["Core-level shifts of the host's atoms around a guest on a site of Si in silicon"], "method": "Every value is calculated by DFT, and not measured, in the plane-wave PAW program VASP 6.6.1. The cell has 216 sites, on a lattice from r²SCAN in our DFT code, with one mean-value k-point, a cutoff of 320 eV and the PAW files Ir and Si_GW. The start is the lowest state of this charge in an earlier search of many sites, shapes and spins, in r²SCAN and HSE06. Its relaxation is in the meta-GGA r²SCAN, as a closed shell. That state's bonds, charges and core levels are used to choose at most three atoms, within 5.5 Å of the defect. On that structure, r²SCAN, the screened hybrid HSE06 and the GGA PBEsol give each one's binding energy as the difference of two total energies (ΔSCF), without and with a whole core hole. Its electron leaves the cell, the valence electrons relax, and the atoms and the other core electrons are held. The hole has no spin, and there is no spin–orbit coupling. Such an energy holds a constant of the PAW file, so only its shift is given, from a reference in the same supercell. Our own code aligns each cell with the perfect one by its far atoms' core levels, and takes out the potential of a charged defect's images, as Kumagai and Oba's point charges (Phys. Rev. B 89, 195205) in the crystal's calculated static permittivity. The warm-ups start from neutral atoms' density, which in a charged cell draws a harmless warning from VASP's mixer (BRMIX).", "definitions": "A positive shift is to a higher binding energy. It's that between two peaks of one sample, with one Fermi level, in the limit of few defects. A defect that moves the Fermi level also moves all the peaks together, which isn't counted. A charged defect's own potential is counted, with no screening by free carriers or by a nearby defect of the other sign. The initial-state part is from the Kohn–Sham core level in the ground state, and the screening part is the rest, which is negative where the electrons screen the hole better than at the reference. The final state is the one that an SCF with a closed shell reached, and there are no satellites, widths or intensities. Few atoms lie beside a dilute defect, so a shift doesn't show that its peak could be seen. A small v is a vacancy.", "lab_check": "This method missed its lab check, whose mark was a mean miss of 25%. On 36 shifts of a host's atom with one or two known bonds changed, r²SCAN's mean miss was 0.63 eV, or 56% of the measured shifts' mean size (59% in HSE06 and 52% in PBEsol). Of the 34 that were measured at 0.3 eV or more, it gave 33 the right sign and 1 almost no shift, but it gave the smaller shift of Si–H in silicon the wrong sign. All are lines of O, C, Si, Ge or As, so no metal's line was checked, and none was measured at a lone defect in a bulk crystal. They are of the same bond at a surface, at an interface or in a film, where its strain, screening and charge differ. Our shift was too large in 13 of the 14 where our defect was charged (mostly O–H), and too small in 15 of the 22 where it was neutral. On 6 shifts between two forms of a guest, mostly in heavily doped or implanted samples, r²SCAN's mean miss was 2.55 eV (89%), with every sign right. Most of that miss is from two shifts in SiO₂ between forms of opposite charge, which it made about 2.5 times too large.", "known_error": "In our tests in r²SCAN, a cell about twice as large moved 35 shifts at 16 charged defects by a mean 0.02 eV (1.5% of their mean size) and at most 0.08, and 12 shifts at 6 neutral ones by a mean 0.04 eV (6%) and at most 0.15, at a deep defect in silicon. A cutoff of 600 eV with harder PAW files for the light elements moved 20 shifts by a mean 0.01 eV (0.7%). Like atoms' core levels in the perfect cells differ by up to 0.04 eV, and mostly by under 0.01, so a shift of under 0.1 eV means little. Searching 47 defects again, with three times the random moves, found a state that was over 0.1 eV lower at 5 of their 154 stable charges (3%), all in oxides.", "notes": ["With one k-point, atoms that should be alike beside a deep defect in silicon can differ in their places and shifts, and the most shifted of them is the one given. ", "Ir's PAW file holds its 5s and 5p shells frozen. It wasn't tested, but in our tests on gas molecules such files made W's and Pt's 4f shifts 31 and 4% larger than all-electron ΔSCF's in PySCF.", "In our tests on a few gas molecules, the frozen core of this PAW file for Si made Si 2p shifts about 10% larger than all-electron ΔSCF's in PySCF with bonds to F or Cl, and about 20% with bonds to O."], "lines": [{"line": "Ir 4f", "atom": "Ir1", "which": "the defect's own Ir", "neighbours_in_r²SCAN": "4 Si at 2.33 Å", "against": "the line of Ir_Si(-1) in the same crystal", "no_value": {"r²SCAN": "With the core hole, the far atoms feel about half of the usual charge or less, by a rough test of ours. So unless a filled defect level is only polarised, the valence band may have given the defect much of an electron, leaving a hole spread over the cell, whose energy this cell can't give."}}, {"line": "Si 2p", "atom": "Si2", "which": "the Si whose bonds the defect changes most, or one of several such, which is on or near a site of its own, 2.3 Å from the nearest part of the defect", "neighbours_in_r²SCAN": "1 Ir at 2.33 Å and 3 Si at 2.38 Å", "against": "the line of Si in the perfect crystal", "note": "With the hole the lowest empty level lies only 0.15 eV in PBEsol above the highest filled one, at this k-point. So some charge may have fallen towards that hole, or another final state may lie close by, and this shift is less sure.", "shift_eV": {"r²SCAN": 0.41, "HSE06": 0.48, "PBEsol": 0.36}, "agreement_between_methods": "The three methods agree on the sign. They span 0.12 eV, or 29% of their mean size.", "parts_in_r²SCAN_eV": {"initial_state": 0.48, "screening": -0.07}, "alignment_and_images_included_in_r²SCAN_eV": 0.19, "reference_sites_in_r²SCAN": [{"neighbours": "4 Si at 2.36 Å"}]}], "structure_in_r²SCAN": {"shape": "One Ir lies on a 4-fold site of Si, with 4 Si at 2.33 Å.", "largest_force_eV_per_Å": 0.02, "triplet_above_the_closed_shell_at_this_structure_and_k_point_eV": 0.77, "nearest_and_most_shifted_atoms": {"columns": "atom, x, y and z (Å from the defect's middle), and initial-state shift (eV; Ir 4f and Si 2p) from its own site in the perfect crystal, or for one of the defect's own atoms from its reference", "rows": ["Ir1 0.000 0.000 0.000 +1.09", "Si2 -1.343 -1.343 1.344 +0.48", "Si3 1.336 -1.363 -1.335 +0.45", "Si4 1.335 1.336 1.363 +0.45", "Si5 -1.362 1.336 -1.335 +0.45", "Si6 2.707 0.008 -2.707 +0.27", "Si7 2.707 2.708 -0.007 +0.27", "Si8 0.007 2.708 -2.707 +0.27", "Si9 -0.032 -2.730 -2.709 +0.28", "Si10 -2.731 -0.031 -2.709 +0.28", "Si11 2.710 -2.730 0.032 +0.28", "Si12 2.709 -0.031 2.731 +0.28", "Si13 -2.731 2.710 0.033 +0.28", "Si14 -0.032 2.710 2.731 +0.28", "Si15 -2.725 -2.724 -0.009 +0.27", "Si16 0.009 -2.724 2.725 +0.27"]}, "references": {"Ir_Si(-1)": "One Ir lies on a 4-fold site of Si, with 4 Si at 2.29 to 2.34 Å."}, "primitive_cell_Å": ["0.0000 2.7221 -2.7221", "-2.7221 -2.7221 0.0000", "0.0000 2.7221 2.7221"], "supercell_matrix": [[-3, -6, -3], [-3, 0, 3], [-3, 0, -3]], "nearest_image_Å": 16.3}, "run_times": ["r²SCAN relaxation in VASP, with core levels and a triplet's single point, 2 runs (216 atoms): 609 to 838 s each on 16 vCPUs (AMD EPYC).", "r²SCAN relaxation of the perfect cell in VASP, with core levels and Bader charges (216 atoms): 466 s on 16 vCPUs (AMD EPYC).", "r²SCAN single point in VASP, and its Bader charges in critic2 (216 atoms): 447 s on 16 vCPUs (Intel Xeon).", "r²SCAN single points without a core hole and with each, in VASP, from a semilocal warm-up, 3 runs (216 atoms): 488 to 591 s each on 16 vCPUs (AMD EPYC, Intel Xeon).", "HSE06 single point without a core hole, in VASP, from a semilocal warm-up, 2 runs (216 atoms): 1,251 to 1,640 s each on 16 vCPUs (AMD EPYC).", "HSE06 single point with a core hole, in VASP, from a semilocal warm-up, 2 runs (216 atoms): 870 to 1,978 s each on 16 vCPUs (AMD EPYC).", "PBEsol single points without a core hole and with each, in VASP, from a semilocal warm-up, 2 runs (216 atoms): 297 to 664 s each on 16 vCPUs (AMD EPYC).", "PBEsol single point without a core hole, in VASP, from a semilocal warm-up (216 atoms): 156 s on 16 vCPUs (AMD EPYC)."]}